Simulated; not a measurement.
{"formula": "Ca2ScAlS5", "space_group": "Cmc2_1", "property": "band gap under pressure", "method": {"name": "r²SCAN, from cells of slightly less and more volume with the shape and atoms relaxed, at 0 K", "program": "dft", "known_error": "In our tests of r²SCAN on nine mostly stiff crystals without moments, the gap's dE/d ln V was on average 1.0 eV from the measured one and its dE/dP 7 meV per GPa, though a soft crystal's error per GPa can be many times that."}, "notes": ["The remaining notes are on the crystal's structure and ground state.", "The gap in r²SCAN is typically 20 to 30% too narrow, by our tests."], "caution": "Some of these results are doubtful; see the notes after them.", "values": {"gap_slope_with_pressure_meV_per_GPa": null, "gap_slope_with_log_volume_eV": null, "least_direct_gap_slope_with_log_volume_eV": null, "hydrostatic_bulk_modulus_GPa": 48.8}, "structure": {"cell": {"a": 3.767, "b": 16.714, "c": 12.063}, "sites": [["Ca", "4a", 0, 0.1108, 0], ["Ca", "4a", 0, 0.131, 0.3512], ["Sc", "4a", 0, 0.2111, 0.6424], ["Al", "4a", 0, 0.4412, 0.2402], ["S", "4a", 0, 0.0476, 0.6347], ["S", "4a", 0, 0.2879, 0.9995], ["S", "4a", 0, 0.311, 0.2926], ["S", "4a", 0, 0.3583, 0.6694], ["S", "4a", 0, 0.4973, 0.9006]], "relaxed_in": "r²SCAN", "starting_structure": "a calculated one from the Alexandria database"}, "ground_state": {"method": "r²SCAN", "program": "dft", "energy_above_hull_meV_per_atom": 28, "band_gap_eV": 2.22, "magnetic_order": "none"}, "notes_on_the_results": {"notes": ["With 2% less and more volume (steps of 0.02 in ln V), and the shape and atoms relaxed, the pressure changes by +1.07 and −0.88 GPa, which is a bulk modulus of 48.8 GPa. Each 1% of volume changes a by 0.23%, b by 0.18% and c by 0.59%.", "The r²SCAN gap changes by −60 meV when squeezed and by +39 meV when stretched. Those make no single slope. The squeezed side alone gives a dE/d ln V of 3.01 eV and the stretched side 1.93, and neither counts as a result.", "The least direct gap changes by −28 meV when squeezed and by +17 meV when stretched. Those make no single slope. The squeezed side alone gives a dE/d ln V of 1.39 eV and the stretched side 0.86, and neither counts as a result."]}, "run_times": {"this_property": ["r²SCAN relaxation in a fixed cell, 8 runs (18 atoms, 120 k-points): from 22 s (4 steps) to 46 s (6 steps) on 16 vCPUs (AMD EPYC), summing to 4.0 min.", "r²SCAN single point with band energies, 3 runs (18 atoms, 24 k-points, bands at 55 k-points): 16 to 21 s each on 16 vCPUs (AMD EPYC), summing to 53 s.", "Together these used 79 vCPU-minutes."]}}